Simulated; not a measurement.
{"formula": "Cs3SrCu2(SCN)7", "space_group": "I-42m", "property": "electric field gradients and quadrupole couplings", "method": {"name": "r²SCAN", "program": "dft", "known_error": "In our tests on 74 crystals, 83 quadrupole couplings of various elements lay typically 10% from the measured ones, and within 25% four times in five, though small ones can be far off."}, "notes": ["The gradients are for atoms at rest. Vzz is the tensor's principal value of largest size. A coupling is the size of eQVzz/h, for the isotope's tabulated quadrupole moment Q (Stone, IAEA, INDC(NDS)-0833, 2021). A site's number counts its element's sites in the structure's order.", "The remaining notes are on the crystal's structure and ground state.", "r²SCAN puts Cu's and Ag's filled d levels too high, so such a compound's gap is typically 0.6 to 1.1 eV too narrow, and can close."], "caution": "Some of these results are doubtful; see the notes after them.", "structure": {"cell": {"a": 10.842, "c": 19.944}, "sites": [["Cs", "4c", 0, 0.5, 0], ["Cs", "8i", 0.2356, 0.2356, 0.2014], ["Sr", "4e", 0, 0, 0.4046], ["Cu", "8i", 0.1465, 0.1465, 0.9026], ["C", "4e", 0, 0, 0.2069], ["C", "8i", 0.2107, 0.2107, 0.5041], ["C", "16j", 0.0748, 0.316, 0.355], ["N", "4e", 0, 0, 0.2656], ["N", "8i", 0.1346, 0.1346, 0.4988], ["N", "16j", 0.0021, 0.2365, 0.3605], ["S", "4e", 0, 0, 0.1238], ["S", "8i", 0.1828, 0.1828, 0.0145], ["S", "16j", 0.0726, 0.3235, 0.848]], "relaxed_in": "r²SCAN", "starting_structure": "a calculated one from the Materials Project"}, "values": {"sites": {"Cs1": {"Vzz_1e21_V_per_m2": 4.7, "asymmetry": 0.02, "isotope": "133Cs", "quadrupole_coupling_size_MHz": 0.39, "highest_NQR_line_MHz": 0.084}, "Cs2": {"Vzz_1e21_V_per_m2": -1.9, "asymmetry": 0.99, "isotope": "133Cs", "quadrupole_coupling_size_MHz": 0.157, "highest_NQR_line_MHz": 0.03}, "Sr": {"Vzz_1e21_V_per_m2": 0.082, "asymmetry": 0.61, "isotope": "87Sr", "quadrupole_coupling_size_MHz": 0.603, "highest_NQR_line_MHz": 0.097}, "Cu": {"Vzz_1e21_V_per_m2": 3.49, "asymmetry": 0.19, "Vzz_axis": "at 80° to its shortest bond (to S)", "isotope": "63Cu", "quadrupole_coupling_size_MHz": 18.6, "highest_NQR_line_MHz": 9.35}, "C1": {"Vzz_1e21_V_per_m2": -2.85, "asymmetry": 0.01}, "C2": {"Vzz_1e21_V_per_m2": -3.24, "asymmetry": 0.24}, "C3": {"Vzz_1e21_V_per_m2": -3.18, "asymmetry": 0.13}, "N1": {"Vzz_1e21_V_per_m2": -5.72, "asymmetry": 0.23, "isotope": "14N", "quadrupole_coupling_size_MHz": 2.83, "highest_NQR_line_MHz": 2.29}, "N2": {"Vzz_1e21_V_per_m2": -4.72, "asymmetry": 0.06, "isotope": "14N", "quadrupole_coupling_size_MHz": 2.33, "highest_NQR_line_MHz": 1.78}, "N3": {"Vzz_1e21_V_per_m2": -4.87, "asymmetry": 0.05, "isotope": "14N", "quadrupole_coupling_size_MHz": 2.41, "highest_NQR_line_MHz": 1.83}, "S1": {"Vzz_1e21_V_per_m2": 21.8, "asymmetry": 0.47, "isotope": "33S", "quadrupole_coupling_size_MHz": 36.6, "highest_NQR_line_MHz": 18.9}, "S2": {"Vzz_1e21_V_per_m2": 21.6, "asymmetry": 0.32, "isotope": "33S", "quadrupole_coupling_size_MHz": 36.2, "highest_NQR_line_MHz": 18.4}, "S3": {"Vzz_1e21_V_per_m2": 21.7, "asymmetry": 0.21, "isotope": "33S", "quadrupole_coupling_size_MHz": 36.5, "highest_NQR_line_MHz": 18.4}}}, "ground_state": {"method": "r²SCAN", "program": "dft", "energy_above_hull_meV_per_atom": 147, "magnetic_order": "none"}, "notes_on_the_results": {"notes": ["By Löwdin's projections, Cu's d orbitals hold 9.82 electrons, and dxy + dx²−y² − (dxz + dyz)/2 − dz² is +0.03, with z along the axis of Vzz. These counts move charge from anions to cations, so they compare only between sites with like neighbours, and to about 0.03 electron. A positive imbalance makes Vzz more positive, but uneven p orbitals, which aren't counted, often outweigh it.", "Where the asymmetry is near 1, Vzz's sign and axis say little."]}, "run_times": {"this_property": ["r²SCAN single point with electric field gradients (54 atoms, 32 k-points): 37 s on 16 vCPUs (Intel Xeon).", "r²SCAN single point (54 atoms, 32 k-points): 34 s on 16 vCPUs (AMD EPYC).", "Together these used 19 vCPU-minutes."]}}